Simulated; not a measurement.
{"formula": "AuInSnSe3", "space_group": "Cmcm", "property": "effective masses", "method": {"name": "r²SCAN+rVV10 without spin–orbit coupling or phonons, as the bare bands' conductivity masses, averaged over each edge's carriers at 300 K", "program": "The DFT code and BoltzTraP2 26.3.1", "known_error": "In our tests against HSE06 with spin–orbit coupling, r²SCAN's mean masses were 8% off for the electrons of 12 semiconductors and 13% off for the holes of nine, which were mostly too light."}, "notes": ["A carrier's mass is the harmonic mean over directions.", "The distance to the next band is the least at one k-point, among the states within 0.1 eV of the edge.", "Spin–orbit coupling on its heavy atoms can change the masses markedly.", "Coordinates of k are in the reciprocal axes of the conventional cell."], "caution": "Some of these results are doubtful; see the notes after them.", "values": {"electron_mass_mₑ": 0.38, "electron_masses_by_direction_mₑ": {"along a": 0.3, "along c": 0.37, "along b": 0.56}, "electron_density_of_states_mass_mₑ": 0.79, "effective_density_of_conduction_states_at_300_K_per_cm3": 1.8e+19, "conduction_bottom_at": "near k = (0.3, 1, 0)", "distance_to_the_next_conduction_band_eV": 0.48, "hole_mass_mₑ": 0.35, "hole_masses_by_direction_mₑ": {"along b": 0.21, "along c": 0.36, "along a": 0.87}, "hole_density_of_states_mass_mₑ": 0.66, "effective_density_of_valence_states_at_300_K_per_cm3": 1.3e+19, "valence_top_at": "near k = (0, 0, 0.25)", "distance_to_the_next_valence_band_eV": 0.39}, "structure": {"cell": {"a": 3.977, "b": 14.093, "c": 10.732}, "sites": [["Au", "4c", 0, 0.339, 0.25], ["In", "4a", 0, 0, 0], ["Sn", "4c", 0, 0.6898, 0.25], ["Se", "4c", 0, 0.0508, 0.25], ["Se", "8f", 0, 0.3671, 0.0232]], "relaxed_in": "r²SCAN+rVV10", "starting_structure": "a calculated one from the Open Quantum Materials Database"}, "ground_state": {"method": "r²SCAN+rVV10", "program": "dft", "energy_above_hull_meV_per_atom": 29, "magnetic_order": "none"}, "notes_on_the_results": {"notes": ["HSE06 puts the conduction bottom at Γ, so the electrons' masses may differ from these.", "The remaining notes are on the crystal's structure and ground state.", "In r²SCAN+rVV10, a gap as narrow as this crystal's is often half the real one, or less."]}, "run_times": {"this_property": ["r²SCAN+rVV10 single point with band energies, 6 runs (12 atoms, 96 k-points): from 11 s (bands at 48 k-points) to 28 s (bands at 320 k-points) on 16 vCPUs (AMD EPYC), summing to 2.0 min.", "r²SCAN+rVV10 single point with band energies (12 atoms, 96 k-points, bands at 1 k-point): 20 s on 4 vCPUs (AMD EPYC).", "BoltzTraP2, band interpolation and Boltzmann transport (12 atoms, 4 bands, 746 irreducible k-points): 26 s on 4 vCPUs (AMD EPYC).", "Together these used 36 vCPU-minutes."]}}